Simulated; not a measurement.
{"step": "CH3C(O)NC* → CH3CO* + CN*", "face": "Cu(111)", "about": "Part of a network of reactions for the thermal atomic layer deposition of Cu on itself. The slab was cut from the crystal at rev-vdW-DF2's lattice (a = 3.608 Å), and is 6.2 Å thick, with its lowest 50% of atoms held. In rev-vdW-DF2's tests of this slab with Cl, CO and an adatom, a finer k-mesh than the energies' moved an energy of adsorption by up to 0.02 eV (1.4%), a wider cell (where the site was the same) by 0.03 eV (2.2%), and more held layers by 0.04 eV (3.0%), where the percentages are of those energies' mean size.", "method": "Plane-wave PAW DFT in our DFT code. rev-vdW-DF2 made the structures and vibrations, from starts that learned potentials proposed, and r²SCAN+rVV10, optB88-vdW and RPBE are single points on those structures. optB88-vdW is close kin to rev-vdW-DF2, so their agreement shows little, and RPBE has no dispersion, so it binds large fragments too weakly. A star marks what is adsorbed. Each fragment is alone in its cell on a clean face, where a film that grows is crowded and rough. Energies are electronic, with no zero-point energy unless they say so. The slab is Cu64, with its lowest 32 atoms held, in a cell of 0.90 nm² by 25 Å, with a dipole correction. Its k-mesh is 2×2 shifted for structures and 4×4 shifted for energies, which are extrapolated from a Gaussian smearing of 0.2 eV. Each energy had a search for lower electronic states. rev-vdW-DF2's also tested for a magnet, and the other methods have spin only where it found one. Wavenumbers are with the slab held still, so by the reduced mass the stretch of a bond to one of its atoms is too low, by up to about half where that atom is much the lighter. Reactants and products are each at their lowest found, and apart, from runs that aren't among those timed here. Atoms count as bonded within 1.22 times the sum of their covalent radii plus 0.1 Å, and hollows of different stacking aren't told apart.", "search": "The learned potential PET-MAD began 18 scans and 40 guesses with the bonds half made, and refined the lowest, which it also tried at 24 other places. Another learned potential climbed from 32 copies of the lowest tops. DFT tried 3 of the lowest paths, and a lower one may exist. Moves between sites and conformers are taken to be faster than the step. One calculator jumped between all these structures, which is the likely cause of any warning on its trajectory's energy.", "known_errors": ["Against 15 barriers of small molecules on Ru, Rh, Ir and NiAl, derived from measurements (three are those of functionals that match molecular beams, one of them RPBE), the mean absolute error was 0.41 eV (46% of the mean size) in rev-vdW-DF2, 0.50 (55%) in r²SCAN+rVV10, 0.35 (39%) in optB88-vdW and 0.16 (18%) in RPBE. On average rev-vdW-DF2 put the 7 from the gas 0.56 eV (77%) too low, the 5 splittings on the surface 0.29 eV (31%) too low and the 3 recombinations 0.28 eV (22%) too high. In rev-vdW-DF2, 29 differences between them of over 0.2 eV (0.87 on average) were 58% off, and 86% had the right sign. So rev-vdW-DF2 missed our pass mark (0.2 eV and 25%, with differences under 50% off and 85% right in sign). RPBE met it. Trends between faces are barely tested. No measured case had a halogen, a precursor or a large ligand, or was on Mo or a silicide.", "A random 162 steps were searched again on PET-MAD alone, about three times as hard and from another seed. In rev-vdW-DF2 its top was over 0.1 eV lower (about 14% of a typical barrier) in 24, and that much higher in 11. Only 10 of the lower ones were converged saddles that lead to the products, and those were at most 0.5 eV lower.", "As a test of the program alone, VASP made r²SCAN+rVV10 single points on the same structures for 1099 steps of smaller fragments without spin. Its barriers differed from our DFT code's by a mean 0.004 eV (0.6% of their mean size), and by at most 0.03."], "outcome": "The top is a saddle that was converged on DFT's forces, with a negative curvature along its mode. DFT relaxations from its two sides gave the structures before and after it. Those could stop at 0.05 eV/Å, so either may be a shelf and no true minimum.", "top_above_the_reactants_eV": {"rev-vdW-DF2": 1.19, "r²SCAN+rVV10": 1.16, "optB88-vdW": 1.15, "RPBE": 1.43, "range": "0.28 eV, 23% of their mean size (0.04 eV without RPBE)"}, "reaction_energy_eV": {"rev-vdW-DF2": 0.49, "r²SCAN+rVV10": 0.39, "optB88-vdW": 0.41, "RPBE": 0.48, "range": "0.10 eV, 23% of their mean size (0.10 eV without RPBE)", "signs": "agree"}, "rates": {"about": "By transition-state theory, at kT/h over the highest in free energy of the top and the two sides, with no tunnelling, diffusion or count of equivalent paths. Where two fragments meet, a constant is per site, and is to be multiplied by both coverages. The adsorbate's atoms vibrate harmonically on a rigid slab, with imaginary modes and those under 50 cm⁻¹ raised to that, which understates the entropy of what is loosely bound.", "°C": [200, 300, 400], "forward": {"rev-vdW-DF2_zero_point_change_to_the_top_eV": -0.08, "rev-vdW-DF2_prefactor_over_the_top_at_300_°C_per_s": "3.2e+12", "log10_rate_constant_per_s": {"rev-vdW-DF2": [0.6, 2.7, 4.2], "r²SCAN+rVV10": [0.9, 3.0, 4.5], "optB88-vdW": [1.0, 3.1, 4.5], "RPBE": [-2.0, 0.6, 2.5], "range": [3.0, 2.5, 2.0], "range_without_RPBE": [0.4, 0.4, 0.3]}}, "backward": {"rev-vdW-DF2_zero_point_change_to_the_top_eV": 0.02, "rev-vdW-DF2_prefactor_over_the_top_at_300_°C_per_s": "1.5e+11", "log10_rate_constant_per_s": {"rev-vdW-DF2": [3.6, 4.9, 5.8], "r²SCAN+rVV10": [2.8, 4.3, 5.3], "optB88-vdW": [3.1, 4.5, 5.5], "RPBE": [0.9, 2.7, 3.9], "range": [2.7, 2.2, 1.9], "range_without_RPBE": [0.8, 0.6, 0.5]}}}, "in_rev-vdW-DF2": {"apart": {"CH3C(O)NC*": "C to 3 Cu; O to 1 Cu", "CH3CO*": "C to 1 Cu; O to 1 Cu", "CN*": "C to 3 Cu"}, "along_the_path": {"before": {"eV_against_the_top_on_the_structures_mesh": -1.15, "parting_N2–C3_Å": 1.37, "bonded": "C to 3 Cu; O to 1 Cu"}, "top": {"eV_against_the_top_on_the_structures_mesh": 0.0, "parting_N2–C3_Å": 1.74, "bonded": "C to 3 Cu; C to 1 Cu; O to 1 Cu"}, "after": {"eV_against_the_top_on_the_structures_mesh": -0.75, "parting_N2–C3_Å": 3.31, "bonded": "C to 3 Cu; C to 1 Cu; O to 1 Cu"}}, "at_the_top": {"bonds_to_the_slab_Å": {"C1–Cu(s)": [1.95, 2.12, 2.18], "C3–Cu(s)": [2.1], "O8–Cu(s)": [2.05]}, "own_bonds_Å": {"C1–N2": 1.21, "N2–C3": 1.74, "C3–C4": 1.51, "C4–H5": 1.1, "C4–H6": 1.1, "C4–H7": 1.1, "C3–O8": 1.27}, "bader_charge_e": -0.77, "bader_charges_e": {"C1": 0.49, "N2": -1.12, "C3": 0.81, "C4": 0.05, "H5": 0.03, "H6": 0.03, "H7": 0.03, "O8": -1.09}, "work_function_eV": {"clean": 5.02, "with_it": 4.81}, "d_band_centre_of_the_bonded_atoms_when_clean_eV": -2.44, "largest_move_of_a_slab_atom_Å": 0.18, "wavenumbers_cm-1": "378i 85 101 117 154 206 221 229 254 282 392 449 525 906 968 1027 1328 1347 1411 1412 1791 2931 3013 3050", "structure_Å": "C1 0.00 0.00 1.45; N2 0.05 -0.94 2.21; C3 0.45 -2.63 2.08; C4 -0.36 -3.29 3.17; H5 0.07 -3.03 4.15; H6 -0.29 -4.38 3.03; H7 -1.41 -2.98 3.12; O8 1.70 -2.79 2.03; Cu(s) -1.43 -0.71 -0.03; Cu(s) -0.10 1.48 0.18; Cu(s) 1.26 -0.65 -0.13; Cu(s) -0.16 -2.95 0.09; Cu(s) 2.46 -2.90 0.13"}}, "run_times": ["a search for a fragment's poses with the learned potential PET-MAD (72 atoms): 961 s on 16 vCPUs (Intel Xeon).", "a search for a step's saddles with the learned potential PET-MAD (72 atoms): 1,270 s on 16 vCPUs (AMD EPYC).", "rev-vdW-DF2 search for a saddle and its ends in our DFT code, with the learned potential PET-MAD choosing the steps (72 atoms): 887 s on 16 vCPUs (AMD EPYC).", "rev-vdW-DF2 relaxation of a slab in our DFT code (64 atoms): 33 s on 16 vCPUs (AMD EPYC).", "rev-vdW-DF2 single point on a slab in our DFT code, with a search for lower electronic states, 3 runs (64 to 72 atoms): 22 to 443 s each on 16 vCPUs (AMD EPYC, Intel Xeon).", "r²SCAN+rVV10 single point on a slab in our DFT code, with a search for lower electronic states, 2 runs (64 to 72 atoms): 210 to 442 s each on 16 vCPUs (AMD EPYC, Intel Xeon).", "optB88-vdW single point on a slab in our DFT code, with a search for lower electronic states, 2 runs (64 to 72 atoms): 73 to 111 s each on 16 vCPUs (AMD EPYC, Intel Xeon).", "RPBE single point on a slab in our DFT code, with a search for lower electronic states, 2 runs (64 to 72 atoms): 42 to 50 s each on 16 vCPUs (AMD EPYC).", "searches for saddles and their ends with a learned potential, and not DFT (72 atoms): 27 s on one shared H100.", "rev-vdW-DF2 force constants of an adsorbate by finite differences in our DFT code, 2 runs (72 atoms): 428 to 3,287 s each on 16 vCPUs (AMD EPYC, Intel Xeon)."]}